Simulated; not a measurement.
{"formula": "Ba2Ag3Al5", "space_group": "Ibam", "property": "orbital make-up of the electronic states", "method": {"name": "r²SCAN, with Löwdin's projections of the states", "program": "our DFT code", "known_error": "In our tests on 61 crystals, our DFT code and VASP agreed within 0.05 eV on a centre and 1 point on a share nine times in ten, but another choice of orbitals often changes a share by 10 to 60% of itself, and typically moves a centre by 0.1 eV, or by 0.3 for an early metal's d and 0.7 for a metal's p."}, "notes": ["Our DFT code projects the states on free atoms' orbitals, made orthogonal by Löwdin's method, and our own script averages over energy, so counts and shares are approximate.", "A shell's centre is the mean energy of the middle 80% of its filled states, over all its element's atoms, and its marks are the means around their 10% and 90% points. Its count includes its share of the bonds, so a formally empty shell has one too.", "Energies are from the Fermi level, and states are counted down to −12 eV, or −17 for Ba 5p and Al 3p. A shell may have gaps between its marks, so its centre is a mean and needn't be a level. Weight in a distant band can pull a mark far out, and the centre too.", "Densities of states are of both spins, and are converged to about 5%, except beside narrow peaks and in dips. Those at the Fermi level are averaged over about 0.1 eV, so beside a steep edge they take in its tail.", "The rest of the states lies in shells that aren't named, such as most elements' outer s, or in no orbital, as between the atoms. Most metals' empty p shells aren't projected on, so their neighbours' counts and shares take in part of that weight.", "The empty d shell of Ba is projected on for the shares, and not for the counts.", "The d shell of Ba is wide enough to take in part of the neighbours' states, so its weight at the Fermi level can be too high.", "These states are calculated without spin–orbit coupling, which would split Ba 5p."], "values": {"filled_shells": {"Ba 5p": {"electrons_per_atom": 6.0, "centre_eV": -13.37, "lower_mark_eV": -13.5, "upper_mark_eV": -12.5}, "Ag 4d": {"electrons_per_atom": 9.8, "centre_eV": -5.27, "lower_mark_eV": -5.9, "upper_mark_eV": -4.5}, "Al 3p": {"electrons_per_atom": 2.5, "centre_eV": -2.39, "lower_mark_eV": -6.5, "upper_mark_eV": -0.3}}, "states_at_the_fermi_level_per_eV_per_atom": 0.46, "mean_states_per_eV_per_atom_in_ranges_from_the_fermi_level": {"−1.5 to 0 eV": 0.5, "−0.3 to 0 eV": 0.51, "0 to 0.3 eV": 0.45, "0 to 1.5 eV": 0.36}, "shares_at_the_fermi_level_percent": {"Al 3p": 57, "Ba 5d": 26, "Ag 4d": 4, "the rest": 13}, "states_at_the_fermi_level_per_eV_per_atom_of_its_element": {"Ba 5d": 0.6, "Ag 4d": 0.062, "Al 3p": 0.52}}, "structure": {"cell": {"a": 11.37, "b": 12.916, "c": 6.442}, "sites": [["Ba", "8j", 0.2415, 0.1253, 0], ["Ag", "4a", 0, 0, 0.25], ["Ag", "8j", 0.1358, 0.3807, 0], ["Al", "4b", 0.5, 0, 0.25], ["Al", "8g", 0, 0.266, 0.25], ["Al", "8j", 0.1184, 0.8667, 0]], "relaxed_in": "r²SCAN", "starting_structure": "a calculated one from the Alexandria database"}, "ground_state": {"method": "r²SCAN", "program": "our DFT code", "energy_above_hull_meV_per_atom": 59, "magnetic_order": "none"}, "notes_on_the_results": {"notes": ["Within 1.5 eV of the Fermi level the density of states, per eV and atom and averaged over about 0.1 eV, is highest (0.64) at −0.40 eV. It stays above half of that from −2.08 to +1.08 eV, which reaches beyond those 1.5 eV. Within 1.5 eV of the Fermi level it is lowest (0.24) at +1.45 eV."]}, "run_times": {"this_property": ["Our DFT code, r²SCAN single point with density of states, 2 runs (20 atoms, 6×6×6 k-mesh, 12×12×12 k-mesh for the density of states): 1.8 to 2.0 min each on 16 vCPUs (AMD EPYC).", "Of these, the runs added for the analysis of the shells (methods run: r²SCAN) used 29 vCPU-minutes.", "Of these, the runs added for the analysis of the Fermi level (methods run: r²SCAN) used 32 vCPU-minutes.", "A calculation may also rest on runs that weren't added for it."]}}